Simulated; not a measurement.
{"formula": "KCuMoCl6", "space_group": "C2/c", "property": "altermagnetism and spin splitting", "method": {"name": "r²SCAN+U+rVV10 (U = 2.7 eV on Mo)", "program": "dft", "known_error": "Its classing of a given order agreed with a second analysis for all 137 antiferromagnets in our tests, so it is as sure as the calculated order and structure."}, "notes": ["The remaining notes are on the crystal's structure and ground state.", "r²SCAN binds monovalent Cu in halides too weakly against divalent Cu and the metal, by 0.3 to 0.5 eV for each Cu atom in our tests against measurement. So it makes the real CuCl, CuBr and CuI unstable, and halides with less Cu too stable.", "r²SCAN+U+rVV10 can choose the wrong magnetic order, or give one to a crystal that really has none."], "caution": "The crystal's structure or ground state is in some doubt; see the notes after the results.", "structure": {"cell": {"a": 6.496, "b": 10.641, "c": 13.749, "beta": 92.54}, "sites": [["K", "4a", 0, 0, 0], ["Cu", "4e", 0, 0.319, 0.25], ["Mo", "4e", 0, 0.6554, 0.25], ["Cl", "8f", 0.1322, 0.4765, 0.3516], ["Cl", "8f", 0.1687, 0.1964, 0.8618], ["Cl", "8f", 0.1797, 0.1669, 0.3407]], "relaxed_in": "r²SCAN+U+rVV10 (U = 2.7 eV on Mo)", "starting_structure": "a calculated one from the Alexandria database"}, "values": {"is_altermagnet": false, "largest_spin_moment_within_a_sphere_μB": 2.08}, "ground_state": {"method": "r²SCAN+U+rVV10", "program": "dft", "energy_above_hull_meV_per_atom": 31, "magnetic_order": "antiferromagnetic"}, "notes_on_the_results": {"notes": ["In the calculated order, spins are parallel out to 3.58 Å, and opposed in all of the Cu–Mo pairs at 3.68 Å. The real crystal's pattern can be another.", "It isn't an altermagnet, since a translation takes one spin's atoms to the other's, which makes the two spins' bands the same at every k-point. None of the orders that were searched is one.", "The remaining notes are on the crystal's structure and ground state.", "The crystal's relaxation began in space group P-31c with 18 atoms in the primitive cell, and didn't keep that symmetry.", "The gap in r²SCAN+U+rVV10 may be too narrow, but a U on Mo or W can also open a gap in a crystal that is really a metal."]}}